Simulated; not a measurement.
{"material": "Pm-3n W(100) on Fm-3m ScAs(100)", "family": "joints between two conductors", "design": {"substrate": "ScAs", "film": "W Pm-3n", "fit": 1}, "method": "One abrupt interface between two stoichiometric slabs in vacuum, at 0 K, with the film strained to the substrate. Indices are on the axes of each space group's standard setting. Each crystal was relaxed beforehand in r²SCAN+rVV10 in VASP. The learned potential PET-MAD ranked its faces and endings, and with D3 chose the arrangement, and but for magnetic metals and some other magnets set the film's thinning and inner displacements and each slab's far face, which DFT holds as they are. r²SCAN+rVV10 in our DFT code (PAW, 480 eV, dipole correction) relaxed up to 6 Å on each side of the interface, and the same atoms of each slab alone, for up to three pairs of endings. The values are those of the pair with the highest work of separation less the cost of its two cuts, which is the potential's less what the bare slabs gain in DFT.", "check_against_measurements": {"summary": "The works were compared with published values for 30 pairs. The 6 pairs of solid elements, whose values rest on estimated surface energies, were 0.27 J/m² off (root mean square), but the 24 of a metal on a carbide, nitride or boride, mostly measured as liquid drops and then raised by 28% (the median by which the solid metals' calculated surface energies exceed their liquids' measured surface tensions), were 1.3 J/m² too high on average, and their differences hardly beat predicting none (1.15 against 1.26 J/m²). The work functions of 41 faces, nearly all of elements, were 0.31 eV off, and 0.11 eV too low on average. Works between other compounds, and the distance, are unchecked. About a fifth of the library was added after this comparison: most of its magnets, ordered alloys and semimetals, every crystal of over 24 atoms, and those with Pr, Nd or a noble gas.", "properties": {"work of separation": {"bar": "missed, with an error in a change of 1.18 J/m², against a bar of 0.45 and 1.44 for predicting no change", "least_change_taken_as_resolved": "1.45 J/m²"}, "contact potential": {"bar": "missed, with an error in a change of 0.41 eV, against a bar of 0.30 and 0.82 for predicting no change", "least_change_taken_as_resolved": "0.45 eV"}}}, "warnings": ["Nothing tests how far the two crystals would react in time, or whether this interface could be grown. Other faces, endings or oxygen contents can give very different values."], "caution": "Some of these results are doubtful; see the notes after them.", "substrate": {"formula": "ScAs", "space_group": "Fm-3m", "lattice_lengths_A": [5.47, 5.47, 5.47], "face": "(100)", "cells_in_the_ending": 1, "outer_planes_before_relaxing": "ScAs, ScAs at 2.7 Å", "on_the_relaxed_bare_face": "each element's outermost atom lies at a depth of 0.0 Å for As and 0.2 Å for Sc", "bare_work_function_eV": 4.32}, "film": {"formula": "W", "space_group": "Pm-3n", "lattice_lengths_A": [5.037, 5.037, 5.037], "face": "(100)", "cells_in_the_ending": 1, "outer_planes_before_relaxing": "W₃, W at 1.3 Å, W₃ at 2.5 Å", "note": "The lattice lengths are the unstrained crystal's, and the bare levels the strained film's.", "bare_work_function_eV": 5.26}, "fit": "5 cells of W(100) on 8 of ScAs(100), with [02-1] along [001], in 119.7 Å² and 180 atoms; the film is strained by −2.9% and −2.9% in the plane and +1.8% along its normal", "values": {"work_of_separation_J_per_m2": 2.74, "shortest_distance_across_A": 2.47, "contact_potential_eV": 0.94}, "standard_errors": {}, "definitions": {"work_of_separation_J_per_m2": "The energy to part the interface into two relaxed slabs, with the film still strained.", "shortest_distance_across_A": "The shortest distance between an atom of the substrate and one of the film.", "contact_potential_eV": "The film's work function less the substrate's, on the bare faces that join."}, "search": ["the learned potential PET-MAD, with D3's dispersion, relaxed 32 placings of 2 pairs of endings, and has a work of separation of 3.09 J/m² for this one", "ScAs ends, before relaxing and in one cell of its face, in ScAs, ScAs at 2.7 Å", "W ends, before relaxing and in one cell of its face, in W₃, W at 1.3 Å, W₃ at 2.5 Å"], "other_endings": ["in the same DFT with W ending in W, W₃ at 1.3 Å, W at 2.5 Å, which ranks 0.53 J/m² behind: contact potential +0.00 eV and work of separation 2.18 J/m², with a bare work function of 4.32 eV for W and W–As nearest across (its joined cell's furthest atom, of As, moved 0.73 Å)"], "bonding": "shortest distance across 2.47 Å (W–As, the film's atom first); contacts within 1.17 times their covalent radii and 0.7 Å of both atoms' shortest: W–As 16.7 per nm² at 2.47–3.29 Å, W–Sc 14.2 per nm² at 2.82–3.61 Å", "structure": {"cell_A": [[7.736, 7.736, 0.0], [-7.736, 7.736, 0.0], [0.0, 0.0, 38.4]], "symbols": "Sc As Sc As Sc As Sc As Sc As Sc As Sc As Sc As Sc As Sc As Sc As Sc As Sc As Sc As Sc As Sc As Sc As Sc As Sc As Sc As Sc As Sc As Sc As Sc As Sc As Sc As Sc As Sc As Sc As Sc As Sc As Sc As Sc As Sc As Sc As Sc As Sc As Sc As Sc As Sc As W W W W W W W W W W W W W W W W W W W W W W W W W W W W W W W W W W W W W W W W W W W W W W W W W W W W W W W W W W W W W W W W W W W W W W W W W W W W W W W W W W W W W W W W W W W W W W W W W W W W", "substrate_atoms": 80, "positions_from_the_learned_potential_A": [[-3.87, 3.87, 7.02], [-1.93, 5.8, 6.84], [-1.93, 5.8, 9.64], [3.87, 11.61, 9.66], [-3.87, 3.87, 12.38], [-1.93, 5.8, 12.38], [-1.95, 5.83, 15.1], [3.85, 11.62, 15.02], [3.81, 11.54, 17.58], [-2.15, 5.9, 17.89], [-3.87, 7.74, 7.02], [-1.93, 9.67, 6.84], [-1.93, 9.67, 9.64], [-3.87, 7.74, 9.66], [-3.87, 7.74, 12.38], [-1.93, 9.67, 12.38], [-1.93, 9.66, 15.01], [-3.92, 7.74, 15.11], [-3.88, 7.86, 17.79], [-1.93, 9.66, 17.59], [-0.0, 0.0, 7.02], [1.94, 1.94, 6.84], [1.93, 1.94, 9.64], [7.73, 7.74, 9.66], [0.0, 0.0, 12.38], [1.93, 1.93, 12.38], [1.92, 1.98, 15.1], [-7.72, 7.72, 15.02], [0.04, 0.08, 17.58], [1.85, 2.04, 17.87], [-0.0, 3.87, 7.02], [1.94, 5.8, 6.84], [1.93, 5.8, 9.64], [-0.0, 3.87, 9.66], [0.0, 3.87, 12.38], [1.93, 5.8, 12.38], [1.94, 5.8, 15.16], [-0.02, 3.91, 15.17], [-0.35, 4.03, 17.92], [1.93, 5.76, 18.12], [-0.0, 7.74, 7.02], [1.94, 9.67, 6.84], [1.93, 9.67, 9.64], [-0.0, 7.74, 9.66], [0.0, 7.74, 12.38], [1.93, 9.67, 12.38], [1.96, 9.62, 15.1], [0.02, 7.71, 15.14], [-0.02, 7.8, 17.89], [2.03, 9.55, 17.87], [-0.0, 11.61, 7.02], [-5.8, 5.8, 6.84], [-5.8, 5.8, 9.64], [-0.0, 11.61, 9.66], [0.0, 11.6, 12.38], [1.93, 13.54, 12.38], [-5.8, 5.8, 14.98], [0.06, 11.6, 15.1], [0.01, 11.47, 17.76], [1.89, 13.43, 18.81], [3.87, 3.87, 7.02], [5.8, 5.8, 6.84], [5.8, 5.8, 9.64], [3.87, 3.87, 9.66], [3.87, 3.87, 12.38], [5.8, 5.8, 12.38], [-1.92, 13.5, 15.1], [3.85, 3.89, 15.15], [-3.83, 11.53, 17.91], [-1.71, 13.46, 17.88], [3.87, 7.74, 7.02], [-1.93, 1.94, 6.84], [-1.93, 1.94, 9.64], [3.87, 7.74, 9.66], [3.87, 7.74, 12.38], [5.8, 9.67, 12.38], [-1.93, 1.94, 15.08], [3.89, 7.7, 15.17], [4.21, 7.59, 17.92], [-1.93, 1.94, 17.88], [0.4, 8.93, 31.56], [-1.92, 9.71, 30.56], [-1.53, 7.0, 30.32], [0.8, 6.22, 30.32], [0.4, 8.93, 29.13], [-0.37, 6.61, 27.83], [-2.3, 8.55, 27.86], [-3.08, 6.22, 27.87], [0.4, 8.93, 26.56], [-1.92, 9.71, 25.29], [-1.53, 7.0, 25.29], [0.79, 6.22, 25.29], [0.4, 8.93, 23.98], [-0.4, 6.6, 22.79], [-2.3, 8.55, 22.78], [-3.07, 6.19, 22.78], [0.34, 8.9, 21.31], [-1.91, 9.71, 20.06], [-1.57, 6.95, 20.28], [0.72, 6.16, 20.42], [5.05, 7.38, 31.56], [2.73, 8.16, 30.56], [3.11, 5.45, 30.32], [-2.29, 12.41, 30.32], [5.04, 7.38, 29.13], [4.27, 5.07, 27.83], [2.34, 7.0, 27.86], [1.56, 4.67, 27.87], [5.04, 7.39, 26.56], [2.72, 8.16, 25.29], [3.11, 5.45, 25.29], [-2.31, 12.41, 25.29], [5.04, 7.41, 23.96], [4.29, 5.08, 22.8], [2.32, 7.01, 22.76], [1.57, 4.67, 22.76], [5.0, 7.42, 21.29], [2.53, 8.18, 20.04], [3.18, 5.52, 20.41], [-2.27, 12.45, 20.28], [-1.14, 4.29, 31.56], [-3.46, 5.07, 30.56], [4.65, 10.09, 30.32], [-0.75, 1.58, 30.32], [-1.14, 4.29, 29.13], [-1.92, 1.97, 27.83], [-3.85, 3.91, 27.86], [3.11, 9.31, 27.87], [-1.14, 4.29, 26.56], [-3.47, 5.06, 25.29], [4.66, 10.09, 25.29], [-0.76, 1.58, 25.29], [-1.14, 4.27, 23.96], [-1.92, 1.97, 22.71], [-3.85, 3.89, 22.71], [3.09, 9.31, 22.68], [-1.09, 4.24, 21.29], [-3.48, 5.11, 20.09], [4.65, 10.1, 20.25], [-0.74, 1.57, 20.25], [-4.24, 10.48, 31.56], [1.18, 3.52, 30.56], [-6.18, 8.55, 30.32], [-3.84, 7.77, 30.32], [-4.24, 10.48, 29.13], [-5.01, 8.16, 27.83], [0.79, 2.36, 27.86], [0.01, 0.03, 27.87], [-4.24, 10.48, 26.56], [1.17, 3.52, 25.29], [-6.17, 8.54, 25.29], [-3.85, 7.77, 25.29], [-4.24, 10.48, 23.98], [-5.04, 8.18, 22.81], [0.8, 2.36, 22.67], [0.01, 0.05, 22.72], [-4.2, 10.52, 21.31], [1.38, 3.49, 20.0], [-6.14, 8.52, 20.19], [-3.85, 7.81, 20.58], [-5.79, 5.84, 31.56], [-0.37, 14.35, 30.56], [0.01, 11.64, 30.32], [2.35, 10.86, 30.32], [-5.79, 5.84, 29.13], [1.18, 11.25, 27.83], [-0.76, 13.19, 27.86], [-1.53, 10.86, 27.87], [-5.79, 5.84, 26.56], [-0.37, 14.35, 25.29], [0.02, 11.64, 25.29], [2.34, 10.87, 25.29], [-5.79, 5.84, 24.02], [1.2, 11.24, 22.79], [-0.77, 13.22, 22.77], [-1.54, 10.86, 22.78], [-5.78, 5.84, 21.44], [-0.37, 14.31, 20.1], [0.03, 11.62, 20.55], [2.31, 10.87, 20.17]], "relaxed_positions_A": [[-3.87, 3.87, 7.02], [-1.93, 5.8, 6.84], [-1.93, 5.8, 9.64], [3.87, 11.61, 9.66], [-3.87, 3.87, 12.38], [-1.93, 5.8, 12.38], [-1.95, 5.82, 15.11], [3.85, 11.6, 15.05], [3.82, 11.55, 17.63], [-2.08, 5.86, 17.95], [-3.87, 7.74, 7.02], [-1.93, 9.67, 6.84], [-1.93, 9.67, 9.64], [-3.87, 7.74, 9.66], [-3.87, 7.74, 12.38], [-1.93, 9.67, 12.38], [-1.93, 9.66, 15.03], [-3.92, 7.73, 15.12], [-3.86, 7.82, 17.78], [-1.9, 9.63, 17.63], [-0.0, 0.0, 7.02], [1.94, 1.94, 6.84], [1.93, 1.94, 9.64], [7.73, 7.74, 9.66], [0.0, 0.0, 12.38], [1.93, 1.93, 12.38], [1.92, 1.97, 15.11], [-7.73, 7.72, 15.04], [0.02, 0.09, 17.61], [1.88, 2.0, 17.93], [-0.0, 3.87, 7.02], [1.94, 5.8, 6.84], [1.93, 5.8, 9.64], [-0.0, 3.87, 9.66], [0.0, 3.87, 12.38], [1.93, 5.8, 12.38], [1.92, 5.77, 15.14], [-0.04, 3.87, 15.12], [-0.3, 3.89, 17.8], [1.84, 5.59, 18.06], [-0.0, 7.74, 7.02], [1.94, 9.67, 6.84], [1.93, 9.67, 9.64], [-0.0, 7.74, 9.66], [0.0, 7.74, 12.38], [1.93, 9.67, 12.38], [1.96, 9.61, 15.12], [0.01, 7.71, 15.13], [0.02, 7.75, 17.85], [2.02, 9.54, 17.98], [-0.0, 11.61, 7.02], [-5.8, 5.8, 6.84], [-5.8, 5.8, 9.64], [-0.0, 11.61, 9.66], [0.0, 11.6, 12.38], [1.93, 13.54, 12.38], [-5.81, 5.79, 14.99], [0.05, 11.58, 15.11], [0.0, 11.48, 17.77], [1.9, 13.4, 18.75], [3.87, 3.87, 7.02], [5.8, 5.8, 6.84], [5.8, 5.8, 9.64], [3.87, 3.87, 9.66], [3.87, 3.87, 12.38], [5.8, 5.8, 12.38], [-1.92, 13.49, 15.11], [3.86, 3.87, 15.15], [-3.8, 11.53, 17.9], [-1.76, 13.52, 17.95], [3.87, 7.74, 7.02], [-1.93, 1.94, 6.84], [-1.93, 1.94, 9.64], [3.87, 7.74, 9.66], [3.87, 7.74, 12.38], [5.8, 9.67, 12.38], [-1.95, 1.92, 15.08], [3.88, 7.68, 15.14], [4.0, 7.57, 17.84], [-1.99, 1.88, 17.94], [0.42, 8.99, 31.62], [-1.9, 9.77, 30.63], [-1.52, 7.06, 30.38], [0.82, 6.28, 30.39], [0.42, 8.99, 29.19], [-0.36, 6.67, 27.9], [-2.29, 8.61, 27.93], [-3.07, 6.28, 27.93], [0.42, 8.99, 26.62], [-1.91, 9.77, 25.36], [-1.52, 7.06, 25.36], [0.8, 6.29, 25.36], [0.42, 8.98, 24.04], [-0.37, 6.66, 22.84], [-2.29, 8.61, 22.85], [-3.06, 6.26, 22.83], [0.33, 8.97, 21.39], [-1.9, 9.76, 20.1], [-1.52, 7.01, 20.34], [0.78, 6.24, 20.43], [5.06, 7.44, 31.62], [2.74, 8.22, 30.63], [3.12, 5.51, 30.38], [-2.28, 12.47, 30.39], [5.06, 7.45, 29.19], [4.29, 5.13, 27.9], [2.35, 7.06, 27.93], [1.57, 4.73, 27.93], [5.06, 7.45, 26.62], [2.74, 8.22, 25.36], [3.12, 5.51, 25.36], [-2.29, 12.47, 25.36], [5.05, 7.46, 24.01], [4.29, 5.13, 22.83], [2.35, 7.06, 22.84], [1.58, 4.73, 22.81], [5.06, 7.47, 21.33], [2.64, 8.29, 20.27], [3.16, 5.58, 20.41], [-2.29, 12.51, 20.35], [-1.13, 4.35, 31.62], [-3.45, 5.13, 30.63], [4.67, 10.15, 30.38], [-0.73, 1.64, 30.39], [-1.13, 4.35, 29.19], [-1.9, 2.03, 27.9], [-3.84, 3.97, 27.93], [3.12, 9.37, 27.93], [-1.13, 4.35, 26.62], [-3.45, 5.12, 25.36], [4.67, 10.15, 25.36], [-0.74, 1.64, 25.36], [-1.12, 4.34, 24.0], [-1.89, 2.04, 22.79], [-3.83, 3.96, 22.77], [3.12, 9.37, 22.77], [-1.1, 4.32, 21.31], [-3.5, 5.21, 20.13], [4.69, 10.19, 20.34], [-0.74, 1.6, 20.32], [-4.22, 10.54, 31.62], [1.19, 3.58, 30.63], [-6.16, 8.61, 30.38], [-3.83, 7.83, 30.39], [-4.22, 10.54, 29.19], [-5.0, 8.22, 27.9], [0.81, 2.42, 27.93], [0.03, 0.09, 27.93], [-4.23, 10.54, 26.62], [1.19, 3.58, 25.36], [-6.16, 8.61, 25.36], [-3.84, 7.83, 25.36], [-4.23, 10.55, 24.03], [-5.03, 8.24, 22.89], [0.81, 2.42, 22.73], [0.02, 0.1, 22.77], [-4.17, 10.57, 21.36], [1.36, 3.53, 20.06], [-6.11, 8.56, 20.29], [-3.8, 7.88, 20.63], [-5.77, 5.9, 31.62], [-0.35, 14.41, 30.63], [0.03, 11.7, 30.38], [2.36, 10.93, 30.39], [-5.77, 5.9, 29.19], [1.19, 11.31, 27.9], [-0.74, 13.25, 27.93], [-1.52, 10.92, 27.93], [-5.77, 5.9, 26.62], [-0.36, 14.41, 25.36], [0.03, 11.7, 25.36], [2.35, 10.93, 25.36], [-5.77, 5.9, 24.07], [1.22, 11.3, 22.87], [-0.75, 13.27, 22.82], [-1.52, 10.92, 22.85], [-5.76, 5.91, 21.48], [-0.32, 14.31, 20.13], [0.01, 11.66, 20.62], [2.31, 10.96, 20.25]], "largest_force_eV_per_A": 0.048}, "notes_on_the_results": {"warnings": ["ScAs has few states at its Fermi level, which its faces, strain or doping can therefore move, and it's calculated without spin–orbit coupling."]}, "run_times": ["structure search with the learned potential PET-MAD and D3 (180 atoms): 300 s on 16 vCPUs (AMD EPYC).", "r²SCAN+rVV10 relaxation of a slab in our DFT code, 5 runs (80 to 180 atoms): 102 to 1,129 s each on 16 vCPUs (Intel Xeon).", "r²SCAN+rVV10 single point of a slab in our DFT code, 2 runs (180 atoms): 428 to 602 s each on 60 vCPUs (AMD EPYC, Intel Xeon).", "r²SCAN+rVV10 single point of a slab in our DFT code, 3 runs (80 to 100 atoms): 162 to 270 s each on 16 vCPUs (Intel Xeon)."]}